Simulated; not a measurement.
{"formula": "Ag2CdGeO4", "space_group": "I-4", "property": "optical response and colour of a metal", "method": {"name": "r²SCAN", "program": "dft", "known_error": "In our tests on 21 metals, its reflectance near 633 nm missed the measured one by 4 percentage points in the median, but by 19 to 28 in copper, TiN and AuAl₂, and in an earlier test by 38 in VN."}, "notes": ["The spectrum is that of independent particles, without local fields or spin–orbit coupling. The free electrons' damping isn't calculated, but taken as 0.1 eV. The transitions between bands are smeared by 0.1 eV, and their lifetimes, which would smooth peaks and dips, are left out.", "A reflectance is a flat surface's at normal incidence, and the colour is that of its mirror reflection in daylight. They and ε are means over polarisations. The film is free-standing and has that mean ε, and the sunlight is AM1.5G. The sphere is far smaller than the wavelength, and a value for a range is a mean over photon energy.", "r²SCAN puts the filled d bands of Ag too high, so any transitions from them begin too low, in a true metal by some tenths of an eV.", "The remaining notes are on the crystal's structure and ground state.", "r²SCAN puts Cu's and Ag's filled d levels too high, so such a compound's gap is typically 0.8 to 1.5 eV too narrow, and can close."], "caution": "Some of these results are doubtful; see the notes after them.", "values": {"unscreened_plasma_energy_of_free_electrons_eV": null, "polarisation_of_plasmon_and_onset": "none, as they are those of the mean ε", "lowest_plasmon_eV": null, "interband_onset_eV": 1.96, "reflectance_percent": {"450 nm": 18, "550 nm": 17, "633 nm": 17, "650 nm": 17}, "permittivity_at_633_nm": {"ε1": 5.6, "ε2": 1.0}, "interband_ε2": {"0.5 eV": 0.01, "0.75 eV": 0.17, "1 eV": 0.22, "1.25 eV": 0.26, "1.5 eV": 0.67, "2 eV": 1.0, "3 eV": 2.0, "5 eV": 2.8}, "colour_CIELAB": {"L*": 48, "a*": 0, "b*": -1, "C*": 1}, "sunlight_absorbed_by_an_opaque_piece_percent": 83, "daylight_through_a_10_nm_film_percent": 83, "width_of_hyperbolic_range_eV": 0.0, "absorption_of_a_small_sphere_in_water_um2_per_um3": {"400 to 700 nm": 4.5, "700 to 1350 nm": 0.87}, "mean_interband_ε2_from_800_to_2500_nm": 0.26}, "structure": {"cell": {"a": 5.94, "c": 6.317}, "sites": [["Ag", "2a", 0, 0, 0], ["Ag", "2c", 0, 0.5, 0.25], ["Cd", "2b", 0, 0, 0.5], ["Ge", "2d", 0, 0.5, 0.75], ["O", "8g", 0.1602, 0.3208, 0.5863]], "relaxed_in": "r²SCAN", "starting_structure": "a calculated one from the Alexandria database"}, "ground_state": {"method": "r²SCAN", "program": "dft", "energy_above_hull_meV_per_atom": 72, "magnetic_order": "none"}, "notes_on_the_results": {"notes": ["In this method it is a semimetal, whose few free carriers depend on how the Fermi level is smeared. Their plasma energy comes out about 0.4 eV (0.4 across c and 0.3 along c), which is too rough to count as a value, and the plasmon gets none either.", "Up to 8 eV, the mean ε₂ of the transitions between bands has local peaks of 3.1 at 4.6 eV and 3.6 at 5.8 eV. It first reaches 1 at 1.96 eV.", "The absorption of a small sphere of it in water has no strong, clear peak between 0.5 and 5 eV, but rises to 22 μm² per μm³ by 5 eV. The sphere's plasmon needs ε₁ near −3.5 and a small ε₂."]}, "run_times": {"this_property": ["r²SCAN single point with independent-particle optics (8 atoms, 8×8×8 k-mesh, 35 empty bands): 12 min on 4 vCPUs (AMD EPYC)."]}}